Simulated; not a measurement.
{"formula": "VMnFeSi", "space_group": "F-43m", "property": "Mössbauer parameters", "of": {"nucleus": "57Fe"}, "method": {"name": "r²SCAN", "program": "dft", "known_error": "In our tests its isomer shifts missed 37 measured ones by 0.07 mm/s on average, and its splittings were typically a quarter off, but far more in FeSi, FeP and FeSe and where d orbitals are nearly degenerate."}, "notes": ["The parameters are for atoms at rest. Velocities are for the γ ray of 14.41 keV.", "The isomer shift is against α-iron, at room temperature, from the density at the nucleus by a straight line that is fitted to the measured shifts of 37 sites."], "caution": "The crystal's structure or ground state is in some doubt; see the notes after the results.", "values": {"sites": {"Fe": {"isomer_shift_mm_per_s": 0.05, "quadrupole_splitting_mm_per_s": 0}}}, "structure": {"cell": {"a": 5.581}, "sites": [["V", "4a", 0, 0, 0], ["Mn", "4c", 0.25, 0.25, 0.25], ["Fe", "4d", 0.75, 0.75, 0.75], ["Si", "4b", 0.5, 0.5, 0.5]], "relaxed_in": "r²SCAN", "starting_structure": "a calculated one from the Open Quantum Materials Database"}, "ground_state": {"method": "r²SCAN", "program": "dft", "energy_above_hull_meV_per_atom": 0, "magnetic_order": "none"}, "notes_on_the_results": {"notes": ["By Löwdin's projections, Fe's d orbitals hold 7.07 electrons. These counts move charge from anions to cations, so they compare only between sites with like neighbours, and to about 0.03 electron.", "The remaining notes are on the crystal's structure and ground state.", "The ground state's bands, in r²SCAN, touch or overlap only slightly, and that functional can close a real gap."]}, "run_times": {"this_property": ["r²SCAN single point with electric field gradients, 2 runs (4 atoms): 16 s (21×21×21 k-mesh) and 30 s (28×28×28 k-mesh) on 4 vCPUs (AMD EPYC).", "r²SCAN single point (4 atoms, 17×17×17 k-mesh): 13 s on 4 vCPUs (AMD EPYC).", "Together these used 3.9 vCPU-minutes."]}}